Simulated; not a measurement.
{"formula": "La2PdAu3Zn4", "space_group": "P-4m2", "property": "Mössbauer parameters", "of": {"nucleus": "197Au"}, "method": {"name": "r²SCAN", "program": "dft", "known_error": "Those of linear gold(I) were 11 to 38% too small, and those of square-planar gold(III) up to 1.9 mm/s off, most of all where the measured one is near zero."}, "notes": ["Spin–orbit coupling is left out, which can move the gradients at and beside Au. In our tests it moved some heavy elements' by next to nothing, and Bi's in Bi₂Se₃ by over half.", "The line was fitted to shifts from −1.47 to +2.45 mm/s, so one outside that range may be further off."], "caution": "Some of these results are doubtful; see the notes after them.", "structure": {"cell": {"a": 4.468, "c": 10.196}, "sites": [["La", "2g", 0, 0.5, 0.2451], ["Pd", "1a", 0, 0, 0], ["Au", "1b", 0.5, 0.5, 0], ["Au", "2g", 0, 0.5, 0.6315], ["Zn", "1c", 0.5, 0.5, 0.5], ["Zn", "1d", 0, 0, 0.5], ["Zn", "2g", 0, 0.5, 0.8793]], "relaxed_in": "r²SCAN", "starting_structure": "a calculated one from the Alexandria database"}, "values": {"sites": {"Au1": {"isomer_shift_mm_per_s": null, "quadrupole_splitting_mm_per_s": 1.56, "Vzz_1e21_V_per_m2": 14.7, "asymmetry": 0, "Vzz_axis": "along c"}, "Au2": {"isomer_shift_mm_per_s": null, "quadrupole_splitting_mm_per_s": -0.25, "Vzz_1e21_V_per_m2": -2.36, "asymmetry": 0.07, "Vzz_axis": "along c (towards a neighbouring Zn)"}}}, "ground_state": {"method": "r²SCAN", "program": "dft", "energy_above_hull_meV_per_atom": 27, "magnetic_order": "none"}, "notes_on_the_results": {"notes": ["The parameters are for atoms at rest. Velocities are for the γ ray of 77.3 keV. The splitting has the sign of eQVzz, for the ground level's tabulated quadrupole moment Q of +547 mb (Stone, IAEA, INDC(NDS)-0833, 2021). A site's number counts its element's sites in the structure's order.", "At Au1 the isomer shift comes out as +4.62 mm/s.", "At Au2 the isomer shift comes out as +4.98 mm/s.", "At Au2, a coarser mesh of k-points changes the quadrupole splitting by 0.03 mm/s.", "By Löwdin's projections in the DFT code, Au1's d orbitals hold 9.71 electrons, and dxy + dx²−y² − (dxz + dyz)/2 − dz² is +0.01, with z along the axis of Vzz; Au2's d orbitals hold 9.71 electrons, and dxy + dx²−y² − (dxz + dyz)/2 − dz² is −0.02, with z along the axis of Vzz. These counts move charge from anions to cations, so they compare only between sites with like neighbours, and to about 0.03 electron. A positive imbalance makes Vzz more positive, but uneven p orbitals, which aren't counted, often outweigh it.", "The isomer shift is against a source in Pt, from the density at the nucleus by a straight line that is fitted to the measured shifts of 12 sites. It misses those by nearly a fifth of their range, so the shift isn't given as a value."]}, "run_times": {"this_property": ["r²SCAN single point with electric field gradients (10 atoms, 1,960 k-points): 98 s on 4 vCPUs (Intel Xeon).", "r²SCAN single point with electric field gradients on a coarser k-mesh as a check (10 atoms, 968 k-points): 64 s on 4 vCPUs (Intel Xeon).", "r²SCAN single point (10 atoms, 432 k-points): 66 s on 4 vCPUs (Intel Xeon).", "Together these used 15 vCPU-minutes."]}}